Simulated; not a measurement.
{"formula": "Ca2UH8", "space_group": "Immm", "property": "altermagnetism and spin splitting", "method": {"name": "r²SCAN", "program": "dft", "known_error": "Its classing of a given order agreed with a second analysis for all 137 antiferromagnets in our tests, so it is as sure as the calculated order and structure."}, "notes": ["These values belong to the calculated collinear order, which may well not be the real one, and another order would have others.", "In the calculated order, spins are opposed in half of the U–U pairs at 3.57 Å. The real crystal's pattern can be another.", "The values leave out spin–orbit coupling.", "The remaining notes are on the crystal's structure and ground state.", "A partly filled 5f shell has several states in r²SCAN, and a calculation can end in one that is up to 0.1 eV per atom above the lowest, with another gap and another ranking of the magnetic orders.", "The moments on uranium are the spins alone, without the orbital moment, which opposes the spin and is usually as large or larger. The real moments on uranium, and their order, may be quite different, or they may vanish.", "r²SCAN puts the filled 5f levels of uranium too high and the empty ones too low, so the real gap may be much wider than r²SCAN's.", "With spin–orbit coupling a gap in r²SCAN is usually too narrow, so it needn't be nearer the real one than the gap without.", "r²SCAN can choose the wrong magnetic order, or give one to a crystal that really has none."], "caution": "The crystal's structure or ground state is in some doubt; see the notes after the results.", "values": {"is_altermagnet": false, "largest_spin_moment_within_a_sphere_μB": 1.6}, "structure": {"cell": {"a": 3.569, "b": 5.565, "c": 11.068}, "sites": [["Ca", "4i", 0, 0, 0.3218], ["U", "2a", 0, 0, 0], ["H", "4h", 0, 0.2344, 0.5], ["H", "4j", 0.5, 0, 0.1368], ["H", "8l", 0, 0.2585, 0.152]], "relaxed_in": "r²SCAN", "starting_structure": "a calculated one from the Alexandria database"}, "ground_state": {"method": "r²SCAN", "program": "dft", "energy_above_hull_meV_per_atom": 0, "magnetic_order": "antiferromagnetic"}, "notes_on_the_results": {"notes": ["It isn't an altermagnet, since a translation takes one spin's atoms to the other's, which makes the two spins' bands the same at every k-point. None of the orders that were searched is one.", "The remaining notes are on the crystal's structure and ground state.", "In its magnetic order, a distortion shifts atoms by up to 0.03 Å, which is averaged out in the structure that is given."]}}